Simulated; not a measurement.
{"formula": "CoRh2", "space_group": "P4/nmm", "property": "relaxed structure and formation energy", "method": {"name": "r²SCAN", "program": "dft", "known_error": "On magnetic metals in our tests, it missed measured formation enthalpies by 0.08 eV per atom and volumes by 2% on average. Its competing phases and elements may have used any of our builds. Put on one zero, their energies agreed within 0.13 meV per atom in nine of ten, but about one magnetic run in fifty ended in another state."}, "notes": ["A learned potential took the relaxation's first steps, and DFT finished it. No distortion of lower symmetry was looked for, except any that an order of spins or orbitals brings, so the crystal may be unstable against one.", "The hull is built from a list of measured and predicted phases of these elements, in the same method. Most of those were relaxed by a learned potential and then loosely by DFT, which in a few left the potential's cell as it was.", "In our tests the cohesive energies of 22 transition metals missed by 0.4 eV per atom on average, and a compound carries its elements' errors in proportion.", "The states at the Fermi level are averaged over about 0.1 eV.", "A label such as Rh1 counts that element's sites, in the structure's order.", "The formation energy is relative to ferromagnetic fcc Co (lower in r²SCAN than its usual form) and fcc Rh.", "Our list of phases has no other structure of this formula, so none was compared.", "r²SCAN puts the magnetic metals Cr, Fe and Co too low in energy beside many of their compounds, so one that has been made can seem unstable, most of all where that element is among its competing phases. In our tests, the formation energies of CoSb, Co₂P, Zr₂Co, HfCo₂, FeGe, FeSi and Cr₃Si lay about 0.1 to 0.2 eV per atom above measured ones, but those of Pt's alloys with Cr or Fe (CrPt₃, FePt, FePt₃ and Fe₃Pt) lay about as far below.", "r²SCAN can give a metal moments that are too large, or that the real one lacks, and can choose the wrong order."], "caution": "Some of these results are doubtful; see the notes after them.", "structure": {"origin_choice": 2, "cell": {"a": 2.692, "c": 10.671}, "sites": [["Co", "2c", 0.25, 0.25, 0.0686], ["Rh", "2c", 0.25, 0.25, 0.4123], ["Rh", "2c", 0.25, 0.25, 0.7678]], "relaxed_in": "r²SCAN", "before_relaxation": {"source": "a calculated one from the Alexandria database", "space_group": "P4/nmm", "origin_choice": 2, "cell": {"a": 2.694, "c": 10.917}, "sites": [["Co", "2c", 0.25, 0.25, 0.0715], ["Rh", "2c", 0.25, 0.25, 0.4122], ["Rh", "2c", 0.25, 0.25, 0.7661]]}}, "values": {"formation_energy_eV_per_atom": 0.025, "energy_above_hull_meV_per_atom": 43, "cohesive_energy_eV_per_atom": 5.18, "band_gap_eV": 0.0, "states_at_fermi_level_per_eV_per_atom": 1.12, "unenhanced_sommerfeld_coefficient_mJ_per_K2_per_mol_of_atoms": 2.63, "density_g_per_cm3": 11.37, "volume_Å3_per_atom": 12.89, "magnetic_order": "ferromagnetic", "kind_of_order_is_decided_in_this_method": false, "net_moment_μB_per_formula_unit": 2.55, "dimensions_of_bonding": 3, "is_polar": false, "nearest_neighbours_Å": {"Co–Co": 2.4, "Co–Rh": 2.58, "Rh–Rh": 2.67}, "neighbours": {"Co": "8 Co (4 at 2.40 and 4 at 2.69 Å) and 4 Rh at 2.58 Å [cuboctahedron]", "Rh1": "12 Rh (4 at 2.67, 4 at 2.69 and 4 at 2.70 Å) [cuboctahedron]", "Rh2": "4 Co at 2.58 Å and 8 Rh (4 at 2.69 and 4 at 2.70 Å) [cuboctahedron]"}, "lowest_mixture_of_other_formulas": [{"formula": "Co7Rh6", "space_group": "R-3m", "share_of_atoms": 0.619, "formation_energy_eV_per_atom": -0.029, "structure_is_from": "our own calculations"}, {"formula": "Rh", "share_of_atoms": 0.381}], "energy_above_that_mixture_meV_per_atom": 43}, "notes_on_the_results": {"notes": ["The magnetic order is undecided, since the lowest states are too close to rank with confidence."]}, "run_times": {"relaxation_and_ground_state": ["The learned potential PET-OMat, first guess at the structure, which DFT may not use (6 atoms): 9 s on 4 vCPUs (AMD EPYC).", "r²SCAN single point, 12 runs: from 5 s (6 atoms, 392 k-points, light settings) to 41 s (6 atoms, 1,296 k-points, spin-polarised) on 4 vCPUs (Intel Xeon), summing to 3.4 min.", "r²SCAN single point, 4 runs (spin-polarised): from 17 s (12 atoms, 200 k-points, light settings) to 40 s (24 atoms, 128 k-points, light settings) on 16 vCPUs (Intel Xeon), summing to 2.0 min.", "r²SCAN relaxation, 4 runs (spin-polarised): from 17 s (6 atoms, 484 k-points, 8 steps) to 22 s (12 atoms, 256 k-points, 6 steps) on 16 vCPUs (Intel Xeon), summing to 77 s.", "r²SCAN single point with band energies (6 atoms, 1,296 k-points, bands at 255 k-points, spin-polarised): 16 s on 16 vCPUs (Intel Xeon).", "Together these used 70 vCPU-minutes."]}}